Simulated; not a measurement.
{"formula": "AgNiRhF6", "space_group": "P4_2nm", "property": "magnetic ground state among collinear orders", "method": {"name": "r²SCAN+U (U = 2.4 eV on Ni)", "program": "dft", "known_error": "On oxides and halides with a U in our tests, it told rightly whether a magnet has a net moment or is an antiferromagnet in 158 of 184, missed measured ordered moments by 0.3 μB on average, and gave an order to 10 of 11 that really have none. Its competing phases and elements may have used any of our builds. Put on one zero, their energies agreed within 0.13 meV per atom in nine of ten, but about one magnetic run in fifty ended in another state."}, "notes": ["The moments are spins alone, and a site's is that within a sphere whose radius is about 0.4 of its atom's shortest bond.", "In our tests on five chlorides and bromides, the gap in r²SCAN with a U was up to 1.5 eV too narrow. We have tested no fluoride, whose gap may be several eV too narrow."], "caution": "Some of these results are doubtful; see the notes after them.", "structure": {"cell": {"a": 4.942, "c": 9.668}, "sites": [["Ag", "2a", 0, 0, 0], ["Ni", "2a", 0, 0, 0.3302], ["Rh", "2a", 0, 0, 0.6682], ["F", "4c", 0.1732, 0.1732, 0.504], ["F", "4c", 0.2117, 0.2117, 0.8113], ["F", "4c", 0.2143, 0.2143, 0.1843]], "relaxed_in": "r²SCAN+U (U = 2.4 eV on Ni)", "starting_structure": "a calculated one from the Alexandria database"}, "values": {"magnetic_order": "antiferromagnetic", "kind_of_order_is_decided_in_this_method": true, "net_moment_μB_per_formula_unit": 0.0, "site_moments_μB": {"Ni": [1.76, -1.76]}, "list_of_orders": [{"order": "the ground state's order (spins opposed in half of the Ni–Ni pairs at 4.94 Å and half at 5.96 Å)", "energy_meV_per_magnetic_atom": -2.0}, {"order": "spins opposed in all of the Ni–Ni pairs at 4.94 Å and half at 5.96 Å", "energy_meV_per_magnetic_atom": -1.5}, {"order": "spins opposed in none of the Ni–Ni pairs at 4.94 Å and all at 5.96 Å", "energy_meV_per_magnetic_atom": -0.9}, {"order": "spins opposed in none of the Ni–Ni pairs at 4.94 Å and half at 5.96 Å", "energy_meV_per_magnetic_atom": -0.5}, {"order": "parallel spins", "energy_meV_per_magnetic_atom": 0}]}, "ground_state": {"method": "r²SCAN+U", "program": "dft", "energy_above_hull_meV_per_atom": 82}, "notes_on_the_results": {"notes": ["By their coarse meshes of k-points, the list's energies can be several meV off.", "Spins are opposed in half of the Ni–Ni pairs at 4.94 Å and in half at 5.96 Å. The spins form (100) layers 2.5 Å apart, two up and two down.", "This is the lowest state found from eight collinear starts. The list's distances and energies, per Ni, are from rougher runs with fewer k-points, on the structure relaxed from parallel spins. With the full k-points, and relaxed only where that promised a gain, this state lies 2.0 meV per Ni below parallel spins. Relaxing this order promised next to no gain, so its structure is the one to which the parallel start relaxed. The list leaves out the state without moments, which lies at +2644."]}}